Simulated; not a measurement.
{"formula": "ZrTiRh2Bi2", "space_group": "Pm", "property": "spin–orbit splittings at the band edges", "method": {"name": "r²SCAN with spin–orbit coupling", "program": "dft", "known_error": "In our tests on 11 semiconductors with no atom heavier than tellurium, r²SCAN's split-off energies were typically 5% under the measured ones (in Carrier and Wei, arXiv:cond-mat/0403409), while its gaps are usually too narrow, and its spin splittings have had only one test against measurement (Sakano et al., arXiv:1205.3005)."}, "notes": ["The bands, and so the gap, were made self-consistent with spin–orbit coupling, with no atom moved.", "Coordinates of k are in the reciprocal axes of the conventional cell."], "caution": "The crystal's structure or ground state is in some doubt; see the notes after the results.", "structure": {"cell": {"a": 8.937, "b": 4.473, "c": 13.409, "beta": 109.48}, "sites": [["Zr", "1a", 0, 0, 0], ["Zr", "1a", 0.248, 0, 0.4991], ["Zr", "1a", 0.4988, 0, 0.0003], ["Zr", "1b", 0.6241, 0.5, 0.749], ["Ti", "1a", 0.7486, 0, 0.4967], ["Ti", "1b", 0.1221, 0.5, 0.7465], ["Ti", "1b", 0.3751, 0.5, 0.25], ["Ti", "1b", 0.8736, 0.5, 0.2503], ["Rh", "1a", 0.1832, 0, 0.8708], ["Rh", "1a", 0.4398, 0, 0.3733], ["Rh", "1a", 0.6879, 0, 0.8745], ["Rh", "1a", 0.9315, 0, 0.3721], ["Rh", "1b", 0.0659, 0.5, 0.1294], ["Rh", "1b", 0.3064, 0.5, 0.6245], ["Rh", "1b", 0.5619, 0.5, 0.1287], ["Rh", "1b", 0.8135, 0.5, 0.6206], ["Bi", "1a", 0.1255, 0, 0.2514], ["Bi", "1a", 0.3707, 0, 0.7493], ["Bi", "1a", 0.624, 0, 0.2507], ["Bi", "1a", 0.8749, 0, 0.7445], ["Bi", "1b", 0.2484, 0.5, 0.9987], ["Bi", "1b", 0.5013, 0.5, 0.4972], ["Bi", "1b", 0.7515, 0.5, 0.0038], ["Bi", "1b", 0.9939, 0.5, 0.4959]], "relaxed_in": "r²SCAN", "starting_structure": "a calculated one from the Open Quantum Materials Database"}, "values": {"r²SCAN_gap_without_the_coupling_eV": 1.02, "r²SCAN_gap_with_the_coupling_eV": 0.96, "valence_top_at": "Γ", "conduction_bottom_at": "zone-boundary point k = (0, 0.5, 0.5)", "valence_spin_splitting_meV": 0, "valence_spin_splitting_coefficient_α_eV_Å": "under 0.05", "conduction_spin_splitting_meV": 0, "conduction_spin_splitting_coefficient_α_eV_Å": 0.05}, "ground_state": {"method": "r²SCAN", "program": "dft", "energy_above_hull_meV_per_atom": 10, "magnetic_order": "none"}, "notes_on_the_results": {"notes": ["Without the coupling, the valence edge at Γ has three levels within 5.8 meV. With it, the second pair of levels there lies 3.3 meV lower than the first, and the third 258 meV lower. The closest fit to one threefold level has a split-off energy of 256 meV. That doesn't count as a value, since without the coupling another level lies 425 meV lower, and the coupling here may be strong enough to mingle the two.", "Without the coupling, the conduction edge isn't a threefold level that lies clear of the other bands, so it gets no split-off energy.", "Spins at the valence edge: the band's two branches lie within 1 meV of each other. Near Γ they have no splitting that is linear in k, or one with a coefficient under 0.05 eV Å.", "Spins at the conduction edge: the band's two branches lie within 1 meV of each other. Near the zone-boundary point k = (0, 0.5, 0.5) they part by 2αk, with a linear coefficient α of 0.05 eV Å across [3 0 2] and next to nothing along it. The spins turn the opposite way to k as k goes round the point, in Dresselhaus's pattern. Their component along any one axis makes up at most 51% of their squared length, with each direction of k weighted by its splitting squared. Rashba's pattern makes up 0% of the spins' squared length, with the same weights.", "The remaining notes are on the crystal's structure and ground state.", "Spin–orbit coupling narrows the gap in r²SCAN little, if at all. In our tests on such compounds of Pb, Bi or Po, that gap was typically 20 to 30% narrower than HSE06's, which may itself be too wide."]}, "run_times": {"this_property": ["r²SCAN+SOC single point with band energies (24 atoms, 18 k-points, with a search for the band edges over many further k-points): 4.9 min on 16 vCPUs (AMD EPYC)."]}}